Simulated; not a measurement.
{"formula": "BiRhS", "space_group": "P2_13", "property": "dielectric response", "method": {"name": "r²SCAN perturbation theory, at 0 K", "program": "dft", "known_error": "In our tests of r²SCAN on salts of Pb or Bi, without spin–orbit coupling, the static permittivity was typically 17% from the measured one and up to 68% (12 crystals), and the electronic permittivity was typically 26% too low where it was over 10 (6 crystals)."}, "notes": ["The indices and the reflectance, at normal incidence, hold well below the gap and above the vibrations, and the polarisability is by Clausius and Mossotti's relation.", "Tensors have x along a and y in the plane of a and b, and a Born tensor is that of the atom at its site's listed position, with a row for each direction of the field.", "The listed frequencies are harmonic, at Γ and transverse, with each degenerate set given once. Stability away from Γ wasn't calculated.", "The static permittivity is for a cell that keeps its shape, so it leaves out any part from a piezoelectric strain.", "The remaining notes are on the crystal's structure and ground state.", "The ground state's two gaps alone don't show whether spin–orbit coupling has inverted the bands.", "Without spin–orbit coupling, the gap in r²SCAN of a compound of Pb, Bi or Po can be far wider than the real one, as it is in PbTe and Bi₂Te₃.", "With spin–orbit coupling a gap in r²SCAN is usually too narrow, unless the bands are inverted, so it needn't be nearer the real one than the gap without."], "caution": "Some of these results are doubtful; see the notes after them.", "values": {"static_permittivity": 32.1, "electronic_permittivity": 24.5, "ionic_permittivity": 7.58, "refractive_index": 4.95, "principal_refractive_indices": [4.953, 4.953, 4.953], "birefringence": 0.0, "reflectance_below_the_gap": 0.441, "electronic_polarisability_Å3_per_formula_unit": 12.5, "static_permittivity_tensor": [[32.1, 0, 0], [0, 32.1, 0], [0, 0, 32.1]], "electronic_permittivity_tensor": [[24.5, 0, 0], [0, 24.5, 0], [0, 0, 24.5]], "born_charges_e": [{"site": "Bi", "mean": 3.94, "tensor": [[3.94, 0.19, 0.42], [0.42, 3.94, 0.19], [0.19, 0.42, 3.94]]}, {"site": "Rh", "mean": -3.46, "tensor": [[-3.46, -1.14, -0.91], [-0.91, -3.46, -1.14], [-1.14, -0.91, -3.46]]}, {"site": "S", "mean": -0.47, "tensor": [[-0.47, 0.92, -0.18], [-0.18, -0.47, 0.92], [0.92, -0.18, -0.47]]}], "infrared_active_frequencies_cm-1": [91, 119, 169, 178, 192, 277, 285, 312], "permittivity_that_each_adds": [1.54, 0.01, 3.45, 2.07, 0.28, 0.03, 0.19, 0.01], "other_optical_frequencies_cm-1": [82, 95, 167, 180, 266, 295], "highest_polar_longitudinal_frequency_cm-1": 312}, "structure": {"cell": {"a": 6.183}, "sites": [["Bi", "4a", 0.3723, 0.3723, 0.3723], ["Rh", "4a", 0.0205, 0.0205, 0.0205], ["S", "4a", 0.6185, 0.6185, 0.6185]], "relaxed_in": "r²SCAN", "starting_structure": "a calculated one from the Materials Project"}, "ground_state": {"method": "r²SCAN", "program": "dft", "energy_above_hull_meV_per_atom": 0, "magnetic_order": "none"}, "notes_on_the_results": {"notes": ["The k-mesh may be coarse for the vibrations. It wasn't refined further, since a small error in their forces would change the static permittivity by under 4%.", "The least direct gap is only 0.94 eV in r²SCAN, whose gaps are usually too narrow, and spin–orbit coupling is left out, so the electronic permittivity and the figures that follow from it may be far off.", "Of the 7.58 that the ions add to the mean permittivity, 3.45 comes from the vibration at 169 cm⁻¹ (kinetic energy 76% Rh and 17% Bi), 2.07 from that at 178 cm⁻¹ (63% Rh and 29% Bi) and 1.54 from that at 91 cm⁻¹ (75% Bi and 20% Rh). The polar vibrations' mean frequency, weighted by what each adds and taken over inverse squares, is 141 cm⁻¹.", "The lowest optical vibration's kinetic energy is 90% Bi, and the highest one's 92% S.", "Spin–orbit coupling may invert the bands, and these values, which leave it out, could then be far off."]}, "run_times": {"this_property": ["r²SCAN DFPT Γ-point phonons, permittivity and Born charges with their ground state (12 atoms, 5×5×5 k-mesh, 5×5×5 k-mesh for the density and further k-points of its own for the field's response): 50 s on 16 vCPUs (AMD EPYC)."]}}